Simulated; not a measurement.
{"formula": "GaAlP2", "space_group": "I-42d", "property": "Bader charges", "method": {"name": "r²SCAN, with Bader's analysis of the density", "program": "our DFT code", "known_error": "In our tests on over 100 crystals, our DFT code's and VASP's mean charges of an element differed by 0.01 e in the median, and by about 0.3 e at most, in perchlorates, where our DFT code's match a calculation with all the electrons."}, "notes": ["A Bader charge is not an oxidation state: in a salt it's usually smaller, and in an alloy it also counts how the atoms share the space.", "Our own script averages the atoms' charges, and gives any maximum of the density on a bond between two like atoms of a non-metal or metalloid to those atoms.", "The remaining notes are on the crystal's structure and ground state.", "The gap in r²SCAN is typically 20 to 30% too narrow, by our tests."], "values": {"mean_charges_e": {"Ga": 0.92, "Al": 2.19, "P": -1.55}, "mean_basin_volumes_Å3": {"Ga": 14.7, "Al": 6.3, "P": 30.3}}, "structure": {"cell": {"a": 5.465, "c": 10.935}, "sites": [["Ga", "4a", 0, 0, 0], ["Al", "4b", 0, 0, 0.5], ["P", "8d", 0.2496, 0.25, 0.125]], "relaxed_in": "r²SCAN", "starting_structure": "a calculated one from the Alexandria database"}, "ground_state": {"method": "r²SCAN", "program": "our DFT code", "energy_above_hull_meV_per_atom": 4, "magnetic_order": "none"}, "run_times": {"this_property": ["Our DFT code, r²SCAN single point with Bader charges (8 atoms, 245 k-points): 11 s on 4 vCPUs (AMD EPYC)."]}}